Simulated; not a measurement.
{"formula": "Sr2Ca2SbAsO", "space_group": "I4mm", "property": "surface energy and band edges", "of": {"face": "(2 1 0)", "termination": "Sr2Ca2SbAsO, with Sr2Ca2SbAsO at 1.05 Å beneath it as cut"}, "method": {"name": "r²SCAN+rVV10 on a slab, with HSE06 for the band edges that are marked so", "program": "dft", "known_error": "In our tests on ten faces, ionisation energies were on average 0.4 eV off in HSE06 and 0.8 in r²SCAN, and up to 1.1 and 1.7 too low (MgO), and seven faces' affinities 0.3 and 0.4 eV off on average, and up to 0.9 and 1.2; the surface energy is untested."}, "notes": ["The band edges are the crystal's own, and leave out the face's states in the gap.", "The slab is bare and stoichiometric. A learned potential (PET-OMat) chose its cut and starting positions, from which r²SCAN+rVV10 relaxed it, with its middle held. A reconstruction may have been missed.", "The remaining notes are on the crystal's structure and ground state.", "The gap in r²SCAN+rVV10 is typically 20 to 30% too narrow, by our tests.", "With spin–orbit coupling a gap in r²SCAN+rVV10 is usually too narrow, so it needn't be nearer the real one than the gap without."], "structure": {"cell": {"a": 4.679, "c": 16.557}, "sites": [["Sr", "2a", 0, 0, 0], ["Sr", "2a", 0, 0, 0.3387], ["Ca", "4b", 0, 0.5, 0.1601], ["Sb", "2a", 0, 0, 0.7981], ["As", "2a", 0, 0, 0.5336], ["O", "2a", 0, 0, 0.1564]], "relaxed_in": "r²SCAN+rVV10", "starting_structure": "a calculated one from the Open Quantum Materials Database", "slab": {"atoms": 105, "thickness_A": 15.7, "surface_cell": {"a": 10.46, "b": 16.56, "gamma": 90.0}}}, "values": {"surface_energy_J_per_m2": 1.13, "ionisation_energy_eV": 3.5, "electron_affinity_eV": 2.21, "ionisation_energy_hse06_eV": 3.6, "electron_affinity_hse06_eV": 2.03, "gap_at_face_eV": 0.31, "filled_surface_states_above_valence_top_eV": 0.57, "empty_surface_states_below_conduction_bottom_eV": 0.41, "tensile_surface_stress_averaged_over_directions_N_per_m": 0.1, "outer_atoms_move_out_from_slab_middle_A": {"Sr": -0.05, "O": -0.19, "Ca": -0.18, "Sb": 0.05, "As": -0.34}}, "ground_state": {"method": "r²SCAN+rVV10", "program": "dft", "energy_above_hull_meV_per_atom": 8, "magnetic_order": "none"}, "notes_on_the_results": {"notes": ["The cut breaks 4.6 Sr–As (3.36 Å), 4.6 Sr–Sb (3.38 Å), 3.5 Ca–As (3.14 Å), 3.5 Ca–O (2.34 Å) and 3.5 Ca–Sb (3.27 Å) bonds per nm², for the two new faces together.", "The values leave out spin–orbit coupling, which takes the crystal's gap from 1.29 to 1.14 eV, and can move both band edges."]}, "run_times": {"this_property": ["The learned potential PET-OMat, first guess at the structure, which DFT may not use (7 atoms): 7 s on 4 vCPUs (Intel Xeon).", "The learned potential PET-OMat, screening and relaxations of candidate slabs, 4 runs (at most 128 atoms): from 25 s (1 face) to 2.5 min (13 faces) on 16 vCPUs, summing to 4.4 min.", "r²SCAN+rVV10 single point, 4 runs: from 13 s (7 atoms, 75 k-points) to 42 s (21 atoms, 25 k-points, cell with vacuum) on 4 vCPUs (Intel Xeon), summing to 1.8 min.", "r²SCAN+rVV10 single point, 10 runs: from 5 s (7 atoms, 198 k-points) to 5.0 min (56 atoms, 48 k-points, cell with vacuum) on 16 vCPUs, summing to 12 min.", "r²SCAN+rVV10 relaxation in a fixed cell, 7 runs (cell with vacuum): from 19 s (42 atoms, 6 k-points, 5 steps) to 5.4 min (105 atoms, 6 k-points, 7 steps) on 16 vCPUs, summing to 14 min.", "r²SCAN+rVV10 single point with band energies, 2 runs (cell with vacuum): 1.7 min (42 atoms, 12 k-points, bands at 20 k-points) and 10 min (105 atoms, 6 k-points, bands at 12 k-points) on 16 vCPUs (Intel Xeon).", "r²SCAN+rVV10 single point with band energies, 2 runs (7 atoms, bands at 1 k-point): 9 s (75 k-points) and 11 s (147 k-points) on 4 vCPUs (Intel Xeon).", "HSE06 single point with band energies (7 atoms, 147 k-points, bands at 1 k-point): 28 s on 16 vCPUs (AMD EPYC).", "HSE06 single point, 3 runs (cell with vacuum): from 51 s (28 atoms, 4 k-points) to 3.9 min (70 atoms, 2 k-points) on 16 vCPUs (Intel Xeon), summing to 8.2 min.", "Together these used 14 vCPU-hours.", "These runs were for 4 cuts of its faces together."]}}